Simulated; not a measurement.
{"formula": "Cu2Al2Te3S", "space_group": "C2", "property": "point defect", "of": {"defect": "Te on S's site"}, "method": {"name": "HSE06 supercell at one k-point, with the atoms held where r²SCAN+rVV10 left them after a search in PBEsol, and corrected for its size", "program": "VASP 6.6.1, with our DFT code for the band gap and the permittivities, and pydefect 0.10.1 for the correction", "known_error": "This sort of defect wasn't checked systematically, but donors' levels deeper than 0.1 eV were 0.3 eV from measured ones on average, and anion vacancies' 0.5 eV."}, "notes": ["Charges from +2 to −2 were calculated, in a supercell of 48 atoms whose images lie 10.9 Å apart. There, at one mean-value k-point, away from Γ, VASP relaxed 16 defect structures with PBEsol, and then, with r²SCAN+rVV10, the best at each charge that the defect held. A relaxation stops, often at its first step in the second functional, once it is predicted to gain under 4 meV more in the first or 8 meV in the second, and that gain is counted. One that runs out of steps may have up to 50 meV left. The size correction (after Kumagai and Oba) uses a static permittivity of 9.6 to 10.1 by axis.", "An electron that might trap itself beside it wasn't sought. Only the nearest neighbours are listed, so longer bonds may be left out.", "The remaining notes are on the crystal's structure and ground state.", "r²SCAN+rVV10 puts Cu's and Ag's filled d levels too high, so such a compound's gap is typically 0.6 to 1.1 eV too narrow, and can close."], "values": {"host_band_gap_eV": 2.06, "stable_charges": [0], "transition_levels": []}, "structure": {"cell": {"a": 12.879, "b": 5.823, "c": 5.836, "beta": 116.21}, "sites": [["Cu", "4c", 0.1137, 0, 0.8369], ["Al", "4c", 0.1178, 0.4522, 0.387], ["Te", "2a", 0, 0.7277, 0], ["Te", "4c", 0.2496, 0.7212, 0.7611], ["S", "2b", 0, 0.229, 0.5]], "relaxed_in": "r²SCAN+rVV10", "starting_structure": "a calculated one from the Open Quantum Materials Database"}, "ground_state": {"method": "r²SCAN+rVV10", "program": "our DFT code", "energy_above_hull_meV_per_atom": 33, "magnetic_order": "none"}, "notes_on_the_results": {"notes": ["VASP then ran HSE06 on three of the defect's structures and on the perfect cell, with the atoms held. Those are the states that were stable in r²SCAN or might become so, and the hybrid hasn't tested any other charge. The valence-band top is the perfect cell's highest level, moved by r²SCAN's step from its k-point to the true top, and the gap of 2.1 eV is HSE06's by our DFT code. These values leave out spin–orbit coupling, which narrows the ground state's gap by 0.07 eV.", "The defect is neutral at every Fermi level, with no level found in the gap. No positive state was found to be stable in the gap. No negative state was found to be stable in the gap (though the crossing (0/−2) lies only 0.19 eV inside the conduction band).", "Counting from the valence-band top, the study from r²SCAN+rVV10's energies, in the same gap, has no level in the gap.", "At a charge of 0, it has 2 Cu at 2.54 Å and 2 Al at 2.59 Å, where S had 2 Cu at 2.29 Å and 2 Al at 2.30 Å."]}, "run_times": {"this_property": ["Our DFT code, r²SCAN single point, 2 runs (8 atoms): 8 s (48 k-points) and 55 s (200 k-points) on 4 vCPUs.", "Our DFT code, r²SCAN single point with band energies, 3 runs (8 atoms): from 7 s (48 k-points, bands at 20 k-points) to 31 s (48 k-points, bands at 106 k-points) on 4 vCPUs, summing to 51 s.", "Our DFT code, HSE06 single point with band energies (8 atoms, 75 k-points, bands at 3 k-points): 91 s on 16 vCPUs (AMD EPYC).", "Our DFT code, r²SCAN DFPT Γ-point phonons, permittivity and Born charges with their ground state (8 atoms, 128 k-points, further k-points of its own for the field's response): 1.9 min on 16 vCPUs (AMD EPYC).", "pydefect, finite-size charge corrections, 17 runs: 2 to 3 s each on 4 vCPUs (AMD EPYC), summing to 41 s.", "Its runs, timed or not, include those on the perfect crystal, and the semilocal search for the defect's structures."]}}